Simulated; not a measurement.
{"material": "SrNi2P2", "space_group": "I4/mmm (139)", "method": "Plane-wave PAW DFT in our DFT code, on a perfect, fully ordered crystal, which may really be disordered, or stable only at another pressure or temperature. The main method, r²SCAN, relaxed it at 0 K within its space group, and searched its primitive cell for a lower electronic or magnetic state. Its Fermi surface is in r²SCAN, PBEsol, LAK (the meta-GGA of Lebeda, Aschebrock and Kümmel), HSE06 and r²SCAN with spin–orbit coupling, all from that structure and any moments, with no further search. Spin–orbit coupling is left out unless it's named. The interpolated bands were cut into sheets at a row of energies, for a thermal mean at 295 K, and Chambers's formula was summed over the electrons' semiclassical orbits on them, without magnetic breakdown. Except in any section on phonons, the scattering isn't calculated. Every state is assumed to have either the same mean free path λ or the same relaxation time, whose size then cancels from the weak-field Hall coefficient.", "definitions": "The Hall tensor R is that of E = (R B) × J, and is negative for electrons. Its mean is a third of its trace. The Hall density is 1/|eR|, from that mean, and counts the carriers only for a single round pocket. ρλ is the resistivity times an equal path, and its mean is that of the mean conductivity. The Hall mobility is the size of the mean R over the mean resistivity, so in an anisotropic metal it mixes directions. It's left out where the anisotropy is extreme, or puts it above the mobility for every choice of axes. The ballistic conductance is per area of the named plane. x lies along a, y in the plane of a and b, and z at right angles to both.", "tests": "Our tests, as shares of a Hall tensor's largest component (or of 0.5e-10 m³/C, if that is more), for assumed scattering: in the main method, finer meshes and sheets moved about 4,000 metals' tensors at 0 K by a median 0.3%, about one in 100 by over 10%, and the worst by 56%. Our own sum over the triangles stands in for the orbits where the usual sheets failed, where ρλ differs over tenfold between directions, or where the tensors at 0 and 295 K lie very far apart. In PBEsol, VASP with BoltzTraP2 repeated 131 cells of up to 8 atoms within a median 2.5% for equal paths and 5% for equal times, though a tenth were over about 20% off, and the worst 73%. The finer settings moved the mean transverse magnetoresistance at 100 T nm by a median 0.3% of itself and up to 20%, where it's over 0.001%. HSE06's k-mesh is twice as coarse as the others', and neither it nor the phonons' meshes were tested.", "lab_check": "Our Hall coefficients missed their lab check, which was fixed beforehand for equal paths. In 15 nonmagnetic compounds at room temperature, two of them silicides and none an aluminide, the main method's differed from the measured ones by a median 59%, with one sign wrong, and 5 of 14 elements' signs were wrong too. For equal times the compounds' differed by 57%, with no sign wrong. With the phonons' own scattering they differed by 39%, with no sign wrong, in the 14 that gave a value. Most of the measurements are of films or were read off figures, and three doubtful ones were left out. Other studies of three of our worst misses, which we looked for only afterwards, differ from those used by up to tenfold and lie nearer to ours, so these figures may overstate our errors up to twofold.", "series": ["Crystals in I4/mmm with 2 Ni, 2 P and 1 X in the primitive cell: Hall coefficients", "Crystals in I4/mmm with 2 P, 1 Sr and 2 X in the primitive cell: Hall coefficients", "Crystals in I4/mmm with 2 Ni, 1 Sr and 2 X in the primitive cell: Hall coefficients"], "doubts": ["Some of these results are doubtful; see the notes after them."], "with_the_phonons'_scattering": "Its phonons weren't calculated, so its stability is unchecked too.", "Hall_coefficient_at_295_K_for_assumed_scattering_1e-10_m3_C": {"r²SCAN": {"equal_mean_free_paths": {"field along a": -0.104, "field along c": 0.378, "mean": 0.056}, "equal_relaxation_times": {"field along a": 0.593, "field along c": -0.403, "mean": 0.261}}, "PBEsol": {"equal_mean_free_paths": {"field along a": -0.25, "field along c": 0.438, "mean": -0.021}, "equal_relaxation_times": {"field along a": 0.299, "field along c": -0.258, "mean": 0.113}}, "LAK": {"equal_mean_free_paths": {"field along a": 0.002, "field along c": 0.363, "mean": 0.123}, "equal_relaxation_times": {"field along a": 0.766, "field along c": -0.5, "mean": 0.344}}, "HSE06": {"equal_mean_free_paths": {"field along a": 0.043, "field along c": 0.359, "mean": 0.148}, "equal_relaxation_times": {"field along a": 0.761, "field along c": -0.473, "mean": 0.35}}, "r²SCAN with spin–orbit coupling": {"equal_mean_free_paths": {"field along a": -0.112, "field along c": 0.333, "mean": 0.036}, "equal_relaxation_times": {"field along a": 0.644, "field along c": -0.465, "mean": 0.274}}}, "its_mean_for_equal_paths": {"sign": "It's within 0.05e-10 m³/C of zero in at least one method, so its sign is unsure.", "range_across_methods_1e-10_m3_C": 0.169, "as_percent_of_their_mean_size": 220.0}, "from_that_mean": {"r²SCAN": {"sign": "as of holes", "Hall_density_1e22_per_cm3": 111.0, "Hall_density_per_atom": 18.6, "Hall_mobility_for_each_nm_of_path_cm2_V_s": 0.0527}, "LAK": {"sign": "as of holes", "Hall_density_1e22_per_cm3": 50.9, "Hall_density_per_atom": 8.54, "Hall_mobility_for_each_nm_of_path_cm2_V_s": 0.114}, "HSE06": {"sign": "as of holes", "Hall_density_1e22_per_cm3": 42.1, "Hall_density_per_atom": 7.06, "Hall_mobility_for_each_nm_of_path_cm2_V_s": 0.134}}, "by_band_in_r²SCAN_for_equal_paths": {"about": "The bands near the Fermi level, upwards in energy, but for those with next to no part. Two that a screw axis sticks together on a face of the zone count as one.", "bands": [{"percent_of_the_conductivity": 11.7, "part_of_the_mean_Hall_coefficient_1e-10_m3_C": 1.3}, {"percent_of_the_conductivity": 42.8, "part_of_the_mean_Hall_coefficient_1e-10_m3_C": -0.577}, {"percent_of_the_conductivity": 27.1, "part_of_the_mean_Hall_coefficient_1e-10_m3_C": -0.361}, {"percent_of_the_conductivity": 18.4, "part_of_the_mean_Hall_coefficient_1e-10_m3_C": -0.306}]}, "magnetoresistance": {"about": "The rise of the resistivity in a field, in % and to no finer than 0.001, for equal paths. It depends only on the field times the path. A mean is over fields and currents along x, y and z. These values have no lab check.", "transverse_mean": {"r²SCAN": {"100 T nm": 1.1, "1000 T nm": 34.0}, "PBEsol": {"100 T nm": 1.1, "1000 T nm": 35.0}, "LAK": {"100 T nm": 0.95, "1000 T nm": 32.0}, "HSE06": {"100 T nm": 0.88, "1000 T nm": 30.0}, "r²SCAN with spin–orbit coupling": {"100 T nm": 0.92, "1000 T nm": 34.0}}, "longitudinal_mean": {"r²SCAN": {"100 T nm": 0.23, "1000 T nm": 7.6}, "PBEsol": {"100 T nm": 0.22, "1000 T nm": 7.0}, "LAK": {"100 T nm": 0.22, "1000 T nm": 8.0}, "HSE06": {"100 T nm": 0.29, "1000 T nm": 10.0}, "r²SCAN with spin–orbit coupling": {"100 T nm": 0.18, "1000 T nm": 7.4}}, "in_r²SCAN_at_100_T_nm": {"field along x": {"current along x": 0.13, "current along y": 0.27, "current along z": 2.3}, "field along y": {"current along x": 0.27, "current along y": 0.13, "current along z": 2.3}, "field along z": {"current along x": 0.62, "current along y": 0.62, "current along z": 0.41}}}, "Fermi_surface": {"r²SCAN": {"rho_lambda_1e-16_ohm_m2": {"along a": 8.3, "along c": 25.3, "mean": 10.7}, "mean_speed_1e5_m_s": 5.3, "ballistic_conductance_1e15_S_m2": {"(001)": 0.384, "(100)": 0.821, "(110)": 0.805, "(101)": 0.793, "(111)": 0.792}}, "PBEsol": {"rho_lambda_1e-16_ohm_m2": {"along a": 8.3, "along c": 21.8, "mean": 10.5}, "mean_speed_1e5_m_s": 5.12, "ballistic_conductance_1e15_S_m2": {"(001)": 0.419, "(100)": 0.823, "(110)": 0.813, "(101)": 0.801, "(111)": 0.802}}, "LAK": {"rho_lambda_1e-16_ohm_m2": {"along a": 8.3, "along c": 26.9, "mean": 10.8}, "mean_speed_1e5_m_s": 5.28, "ballistic_conductance_1e15_S_m2": {"(001)": 0.37, "(100)": 0.821, "(110)": 0.803, "(101)": 0.791, "(111)": 0.788}}, "HSE06": {"rho_lambda_1e-16_ohm_m2": {"along a": 8.61, "along c": 25.9, "mean": 11.1}, "mean_speed_1e5_m_s": 6.69, "ballistic_conductance_1e15_S_m2": {"(001)": 0.381, "(100)": 0.8, "(110)": 0.772, "(101)": 0.772, "(111)": 0.758}}, "r²SCAN with spin–orbit coupling": {"rho_lambda_1e-16_ohm_m2": {"along a": 8.36, "along c": 25.9, "mean": 10.8}, "mean_speed_1e5_m_s": 5.26, "ballistic_conductance_1e15_S_m2": {"(001)": 0.376, "(100)": 0.813, "(110)": 0.802, "(101)": 0.784, "(111)": 0.787}}}, "at_0_K": {"Hall_coefficient_1e-10_m3_C": {"r²SCAN": {"equal_mean_free_paths": {"field along a": -0.105, "field along c": 0.416, "mean": 0.069}, "equal_relaxation_times": {"field along a": 0.587, "field along c": -0.385, "mean": 0.263}}}, "largest_change_of_a_component_with_finer_meshes_and_sheets_in_r²SCAN": {"equal_mean_free_paths": {"1e-10_m3_C": 0.001, "percent_of_the_largest_component": 0.2}, "equal_relaxation_times": {"1e-10_m3_C": 0.001, "percent_of_the_largest_component": 0.1}}}, "copper_calculated_likewise": {"Hall_coefficient_at_295_K_1e-10_m3_C": {"with_the_phonons'_scattering": {"r²SCAN": -0.399, "PBEsol": -0.389, "RPBE": -0.477}, "equal_mean_free_paths": {"r²SCAN": -0.357, "PBEsol": -0.358, "LAK": -0.35, "HSE06": -0.375}, "equal_relaxation_times": {"r²SCAN": -0.452, "PBEsol": -0.453, "LAK": -0.444, "HSE06": -0.472}}, "transverse_magnetoresistance_at_100_T_nm_percent": {"r²SCAN": 0.027, "PBEsol": 0.027, "LAK": 0.027, "HSE06": 0.028}}, "structure_in_r²SCAN": {"conventional_cell": {"lengths_A": [3.886, 3.886, 11.1141], "angles_deg": [90.0, 90.0, 90.0]}, "primitive_vectors_A": [[-1.943, 1.943, 5.557], [1.943, -1.943, 5.557], [1.943, 1.943, -5.557]], "fractional_sites": [["Sr", 0.0, 0.0, 0.0], ["Ni", 0.75, 0.25, 0.5], ["Ni", 0.25, 0.75, 0.5], ["P", 0.3486, 0.3486, 0.0], ["P", 0.6514, 0.6514, 0.0]]}, "notes_on_the_results": {"doubts": ["In HSE06 the program warned of a possible lower state, with a gap or unpaired spins, though true metals can get that warning too. None was searched for.", "For a field along at least one axis, the Hall coefficient's sign depends on the scattering.", "In r²SCAN its bands' parts of the mean Hall coefficient for equal paths nearly cancel, so unequal scattering could change even its sign.", "In r²SCAN its ρλ differs 3-fold between directions, so a polycrystal's Hall coefficient can lie far from this mean."]}, "run_times": ["r²SCAN relaxation of the crystal, with a search for lower electronic states, in our DFT code (5 atoms): 530 s on 32 vCPUs (AMD EPYC).", "r²SCAN Fermi sheets at 295 K, with their orbits in a magnetic field, in our DFT code (5 atoms): 453 s on 16 vCPUs (AMD EPYC 9755).", "r²SCAN Fermi sheets at 0 K, with their orbits in a magnetic field, in our DFT code, 2 runs (5 atoms): 21 to 64 s each on 16 vCPUs (AMD EPYC, Intel Xeon).", "PBEsol Fermi sheets at 295 K, with their orbits in a magnetic field, in our DFT code (5 atoms): 173 s on 16 vCPUs (Intel Xeon).", "LAK Fermi sheets at 295 K, with their orbits in a magnetic field, in our DFT code (5 atoms): 228 s on 16 vCPUs (AMD EPYC 9755).", "HSE06 Fermi sheets at 295 K, with their orbits in a magnetic field, in our DFT code (5 atoms): 310 s on 16 vCPUs (AMD EPYC 9755).", "r²SCAN with spin–orbit coupling Fermi sheets at 295 K, with their orbits in a magnetic field, in our DFT code (5 atoms): 162 s on 16 vCPUs (AMD EPYC 9755)."]}